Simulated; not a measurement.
{"formula": "ZrTa5", "space_group": "Cmmm", "property": "plasma frequency and Fermi velocity", "method": {"name": "r²SCAN", "program": "The DFT code and BoltzTraP2 26.3.1", "known_error": "In our tests on 28 metals, its plasma frequencies missed the measured ones by 13% in the median and were mostly too high, most of all in the magnets Fe and FeSn, at 1.7 and 2.6 times the measured."}, "notes": ["BoltzTraP2 interpolated the bands from 6006 irreducible k-points. The sums over the Fermi surface are at 300 K, without spin–orbit coupling. The plasma frequency is Drude's, unscreened. All electrons are taken to have one mean free path λ, which isn't calculated. Correlations that make electrons heavier are left out."], "values": {"plasma_frequency_eV": 6.57, "rms_fermi_velocity_1e5_m_per_s": 4.56, "resistivity_times_mean_free_path_1e-16_ohm_m2": 5.61, "lowest_plasma_frequency_eV": 5.89, "highest_plasma_frequency_eV": 7.64, "resistivity_times_mean_free_path_along_best_axis_1e-16_ohm_m2": 4.15, "resistivity_times_mean_free_path_along_worst_axis_1e-16_ohm_m2": 7.09}, "structure": {"cell": {"a": 3.333, "b": 14.181, "c": 4.759}, "sites": [["Zr", "2a", 0, 0, 0], ["Ta", "2c", 0.5, 0, 0.5], ["Ta", "4i", 0, 0.3276, 0], ["Ta", "4j", 0, 0.168, 0.5]], "relaxed_in": "r²SCAN", "starting_structure": "a calculated one from the Alexandria database"}, "ground_state": {"method": "r²SCAN", "program": "dft", "energy_above_hull_meV_per_atom": 107, "magnetic_order": "none"}, "notes_on_the_results": {"notes": ["The plasma frequency is 7.64 eV along a, 6.03 along c and 5.89 along b, with a root mean square of 6.57. On their own k-mesh, these sums have 1.49 states per eV and atom at the Fermi level.", "The resistivity times λ is 4.15 × 10⁻¹⁶ Ω m² along a, 6.52 along c and 7.09 along b, with a harmonic mean of 5.61."]}, "run_times": {"this_property": ["r²SCAN single point with band energies (6 atoms, 384 k-points, bands at 144 k-points): 27 s on 4 vCPUs (Intel Xeon).", "r²SCAN single point with band energies, 11 runs (6 atoms, 384 k-points): from 7 s (bands at 320 k-points) to 33 s (bands at 1,050 k-points) on 16 vCPUs, summing to 3.0 min.", "BoltzTraP2, band interpolation and Boltzmann transport, 4 runs (6 atoms, 10 bands): from 5 s (144 irreducible k-points) to 28 s (2,100 irreducible k-points) on 4 vCPUs (AMD EPYC), summing to 51 s.", "BoltzTraP2, band interpolation and Boltzmann transport (6 atoms, 10 bands, 6,006 irreducible k-points): 3.6 min on 32 vCPUs (AMD EPYC).", "Together these used 2.8 vCPU-hours."]}}